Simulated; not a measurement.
{"formula": "RbCu2I3", "space_group": "Cmcm", "property": "orbital make-up of the electronic states", "method": {"name": "r²SCAN+rVV10, with Löwdin's projections of the states", "program": "our DFT code", "known_error": "In our tests on 61 crystals, our DFT code and VASP agreed within 0.05 eV on a centre and 1 point on a share nine times in ten, but another choice of orbitals often changes a share by 10 to 60% of itself, and typically moves a centre by 0.1 eV, or by 0.3 for an early metal's d and 0.7 for a metal's p."}, "notes": ["Our DFT code projects the states on free atoms' orbitals, made orthogonal by Löwdin's method, and our own script averages over energy, so counts and shares are approximate.", "A shell's centre is the mean energy of the middle 80% of its filled states, over all its element's atoms, and its marks are the means around their 10% and 90% points. Its count includes its share of the bonds, so a formally empty shell has one too.", "Energies are from the valence-band top, and states are counted down to −12 eV, or −17 for Rb 4p and I 5p. A shell may have gaps between its marks, so its centre is a mean and needn't be a level. Weight in a distant band can pull a mark far out, and the centre too.", "The shares of the highest filled and the lowest empty state are means over any states that are degenerate with them. Those within 0.3 eV can differ, since a flatter band nearby can outweigh that state.", "These states are calculated without spin–orbit coupling, which would split I 5p and Rb 4p.", "The remaining notes are on the crystal's structure and ground state.", "A real form can lie above another if it is made at high pressure or temperature. DFT can also misrank two forms, as r²SCAN puts rutile above anatase, and hcp Co above bcc.", "r²SCAN binds monovalent Cu in halides too weakly against divalent Cu and the metal, by 0.3 to 0.5 eV for each Cu atom in our tests against measurement. So it makes the real CuCl, CuBr and CuI unstable, and halides with less Cu too stable.", "r²SCAN+rVV10 puts Cu's and Ag's filled d levels too high, so such a compound's gap is typically 1 to 2 eV too narrow, and can close.", "With spin–orbit coupling a gap in r²SCAN+rVV10 is usually too narrow, so it needn't be nearer the real one than the gap without."], "caution": "Some of these results are doubtful; see the notes after them.", "values": {"filled_shells": {"Rb 4p": {"electrons_per_atom": 6.0, "centre_eV": -11.1, "lower_mark_eV": -11.1, "upper_mark_eV": -11.0}, "Cu 3d": {"electrons_per_atom": 9.9, "centre_eV": -1.36, "lower_mark_eV": -3.0, "upper_mark_eV": -0.4}, "I 5p": {"electrons_per_atom": 5.5, "centre_eV": -2.8, "lower_mark_eV": -4.6, "upper_mark_eV": -0.5}}, "shares_within_0.3_eV_of_the_valence_band_top_percent": {"Cu 3d": 57, "I 5p": 41, "the rest": 2}, "shares_within_0.3_eV_of_the_conduction_band_bottom_percent": {"I 5p": 12, "Cu 3d": 2, "the rest": 87}, "shares_of_the_highest_filled_state_percent": {"Cu 3d": 52, "I 5p": 47, "the rest": 1}, "shares_of_the_lowest_empty_state_percent": {"I 5p": 8, "Cu 3d": 2, "the rest": 90}}, "structure": {"cell": {"a": 11.054, "b": 13.493, "c": 5.314}, "sites": [["Rb", "4c", 0, 0.1927, 0.25], ["Cu", "8e", 0.3377, 0, 0], ["I", "4c", 0, 0.612, 0.25], ["I", "8g", 0.2117, 0.8716, 0.25]], "relaxed_in": "r²SCAN+rVV10", "starting_structure": "a calculated one from the Materials Project"}, "ground_state": {"method": "r²SCAN+rVV10", "program": "our DFT code", "energy_above_hull_meV_per_atom": 11, "magnetic_order": "none"}, "notes_on_the_results": {"notes": ["The highest energy at which Rb 4p holds most of the states is −11.00 eV, and the next band begins 5.60 eV above that.", "The rest of the states lies in shells that aren't named, such as most elements' outer s, or in no orbital, as between the atoms. At the conduction-band bottom it is so large that the named shells are a poor description. Most metals' empty p shells aren't projected on, so their neighbours' counts and shares take in part of that weight.", "The remaining notes are on the crystal's structure and ground state.", "Another structure of this formula, one from the Materials Project in space group Pnma, lies 6 meV per atom below the crystal."]}, "run_times": {"this_property": ["Our DFT code, r²SCAN+rVV10 single point with density of states (12 atoms, 45 k-points, 539-point k-mesh for the density of states): 31 s on 16 vCPUs (AMD EPYC)."]}}